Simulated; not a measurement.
{"fragment": "CHCH2OH", "formula": "C2H4O", "face": "Ir(111)", "about": "Part of a network of reactions for the thermal atomic layer deposition of Ir on itself. The slab was cut from the crystal at rev-vdW-DF2's lattice (a = 3.859 Å), and is 11.1 Å thick, with its lowest 67% of atoms held. In rev-vdW-DF2's tests of this slab with Cl, CO and an adatom, a finer k-mesh than the energies' moved an energy of adsorption by up to 0.02 eV (1.0%), a wider cell (where the site was the same) by 0.05 eV (2.3%), and more held layers by 0.06 eV (2.9%), where the percentages are of those energies' mean size.", "method": "Plane-wave PAW DFT. rev-vdW-DF2 made the structures and vibrations, from starts that learned potentials proposed, and r²SCAN+rVV10, optB88-vdW and RPBE are single points on those structures. optB88-vdW is close kin to rev-vdW-DF2, so their agreement shows little, and RPBE has no dispersion, so it binds large fragments too weakly. A star marks what is adsorbed. Each fragment is alone in its cell on a clean face, where a film that grows is crowded and rough. Energies are electronic, with no zero-point energy unless they say so. The slab is Ir96, with its lowest 64 atoms held, in a cell of 1.03 nm² by 27.5 Å, with a dipole correction. Its k-mesh is 2×2 shifted for structures and 3×3 shifted for energies, which are extrapolated from a Gaussian smearing of 0.2 eV. Each energy had a search for lower electronic states. rev-vdW-DF2's also tested for a magnet, and the other methods have spin only where it found one. Free molecules and solids were relaxed in rev-vdW-DF2 too, in cells and meshes of their own, and each method has one cutoff for them and the slab. Atoms count as bonded within 1.22 times the sum of their covalent radii plus 0.1 Å, and hollows of different stacking aren't told apart. Wavenumbers are with the slab held still, so by the reduced mass the stretch of a bond to one of its atoms is too low, by up to about half where that atom is much the lighter.", "search": "The learned potential PET-MAD relaxed 112 starts, which were made by docking it at random sites. It then tried 64 changes to the lowest. Another learned potential relaxed 144 more starts. DFT relaxed 2 of the proposed structures.", "known_errors": ["Against 9 binding energies of H, O and small molecules on Ru, Rh and Ir, derived from measurements, the mean absolute error was 0.33 eV (29% of the mean size) in rev-vdW-DF2, 0.49 (43%) in r²SCAN+rVV10, 0.33 (29%) in optB88-vdW and 0.29 (25%) in RPBE. In rev-vdW-DF2, all of them were too strong. RPBE's error is mostly that of NH₃ and two alkanes, which it binds too weakly or not at all. In rev-vdW-DF2, 7 differences between them of over 0.2 eV (0.61 on average) were 25% off, and 100% had the right sign. So rev-vdW-DF2 missed our pass mark (0.2 eV and 25%, with differences under 50% off and 85% right in sign). Trends between faces are barely tested. No measured case had a halogen, a precursor or a large ligand, or was on Mo or a compound.", "A random 75 early fragments were searched again, about three times as hard and from another seed. In rev-vdW-DF2 that found a state over 0.1 eV lower (3% of a mean formation energy) in 6 of them, by at most 0.8 eV. The larger ones among them had had about 50 to 65 starts on PET-MAD, where later ones have 112."], "first_starts_that_became_something_else_on_PET-MAD": {"CCH2OH* + H*": 14, "CH2CHOH*": 3, "CHCHOH* + H*": 1}, "formation_energy_eV": {"reaction": "2 CH4(g) + H2O(g) → CHCH2OH* + 3 H2(g)", "rev-vdW-DF2": 1.53, "r²SCAN+rVV10": 1.54, "optB88-vdW": 1.56, "RPBE": 2.75, "range": "1.22 eV, 66% of their mean size (0.03 eV without RPBE)", "signs": "agree"}, "in_rev-vdW-DF2": {"bonded": "C to 2 Ir; O to 1 Ir", "bonds_to_the_slab_Å": {"C1–Ir(s)": [2.09, 2.09], "O6–Ir(s)": [2.22]}, "own_bonds_Å": {"C1–H2": 1.11, "C1–C3": 1.5, "C3–H4": 1.1, "C3–H5": 1.1, "C3–O6": 1.46, "O6–H7": 0.98}, "bader_charge_e": -0.15, "bader_charges_e": {"C1": -0.25, "H2": 0.03, "C3": 0.43, "H4": 0.05, "H5": 0.04, "O6": -1.01, "H7": 0.57}, "work_function_eV": {"clean": 5.75, "with_it": 4.89}, "d_band_centre_of_the_bonded_atoms_when_clean_eV": -2.13, "largest_move_of_a_slab_atom_Å": 0.13, "wavenumbers_cm-1": "111 145 152 279 356 474 567 613 769 872 913 1010 1137 1195 1287 1316 1409 2881 2930 2976 3480", "poses_and_their_eV_above_it_on_the_structures_mesh": [["C to 2 Ir; O to 1 Ir", 0.0], ["C to 2 Ir; H to 1 Ir", 0.31]], "structure_Å": "C1 0.00 0.00 1.70; H2 0.02 -0.97 2.23; C3 0.03 1.07 2.76; H4 1.01 1.09 3.26; H5 -0.75 0.90 3.52; O6 -0.15 2.43 2.23; H7 -1.11 2.66 2.30; Ir(s) -1.36 0.09 0.12; Ir(s) 1.36 0.09 0.11; Ir(s) 0.00 2.52 0.02"}, "run_times": ["a search for a fragment's poses with the learned potential PET-MAD (103 atoms): 710 s on 16 vCPUs (AMD EPYC).", "relaxations with a learned potential, and not DFT (103 atoms): 24 s on one shared H100.", "rev-vdW-DF2 relaxation of a slab, 3 runs (96 to 103 atoms): 58 to 194 s each on 16 vCPUs (AMD EPYC).", "rev-vdW-DF2 single point on a slab, with a search for lower electronic states, 3 runs (96 to 103 atoms): 30 to 719 s each on 16 vCPUs (AMD EPYC).", "r²SCAN+rVV10 single point on a slab, with a search for lower electronic states, 2 runs (96 to 103 atoms): 206 to 298 s each on 16 vCPUs (AMD EPYC).", "optB88-vdW single point on a slab, with a search for lower electronic states, 2 runs (96 to 103 atoms): 52 to 118 s each on 16 vCPUs (AMD EPYC).", "RPBE single point on a slab, with a search for lower electronic states, 2 runs (96 to 103 atoms): 39 to 110 s each on 16 vCPUs (AMD EPYC).", "rev-vdW-DF2 force constants of an adsorbate by finite differences in the DFT code, 2 runs (103 atoms): 575 to 600 s each on 16 vCPUs (AMD EPYC)."]}